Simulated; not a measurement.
{"formula": "NbFeRhIr", "space_group": "I-4m2", "property": "magnetocrystalline anisotropy and orbital moments", "method": {"name": "r²SCAN with spin–orbit coupling, in the projected form, by second variation, summed by tetrahedra, without the spins' canting", "program": "dft", "known_error": "On 20 ferromagnetic metals in our tests, given their measured structures and orders, it had the measured easy direction for 16 and the anisotropy constant within a factor of two for 10, but another order can reverse its sign. r²SCAN has no unique form for spins that can tilt. On 60 random magnets with small cells, in the DFT code but with smearing, older PAW data and coarser k-meshes, the spin–orbit part in its multicollinear form, which we trust less, differed from the projected form's by a median of 21%, and had the other sign for 6."}, "notes": ["With so heavy an element, second variation can be a third off a self-consistent result.", "The anisotropy is for 0 K, and includes the dipolar energy. We haven't tested the orbital moments against measurements.", "The remaining notes are on the crystal's structure and ground state.", "r²SCAN puts the magnetic metals Cr, Fe and Co too low in energy beside many of their compounds, so one that has been made can seem unstable, most of all where that element is among its competing phases.", "r²SCAN can give a metal moments that are too large, or that the real one lacks, and can choose the wrong order."], "values": {"anisotropy_constant_MJ_per_m3": 2.0, "anisotropy_energy_meV_per_magnetic_atom": 0.73, "easy_axis": "c", "direction_is_clear_of_the_k_point_error": true, "orbital_moments_μB": {"spins along c": {"Fe": 0.07}, "spins along a": {"Fe": 0.06}}}, "structure": {"cell": {"a": 3.976, "c": 7.34}, "sites": [["Nb", "2a", 0, 0, 0], ["Fe", "2b", 0, 0, 0.5], ["Rh", "2c", 0, 0.5, 0.25], ["Ir", "2d", 0, 0.5, 0.75]], "relaxed_in": "r²SCAN", "starting_structure": "a calculated one from the Alexandria database"}, "ground_state": {"method": "r²SCAN", "program": "dft", "energy_above_hull_meV_per_atom": 32, "magnetic_order": "antiferromagnetic"}, "notes_on_the_results": {"notes": ["In the calculated order, spins are opposed in all of the Fe–Fe pairs at 3.98 Å and in half at 4.62 Å. The real crystal's pattern can be another.", "Spin–orbit coupling is added to the collinear state by second variation. In r²SCAN the spin moments within atomic spheres are Fe ±3.06 μB.", "The easy axis is c. Spins at right angles to it, along a, cost 0.73 meV per magnetic atom more, so K = 2.00 MJ/m³, to within about 0.09 from the k-points and how they are summed.", "In meV per magnetic atom, the energy along a less that along c is made of +0.72 from spin–orbit coupling in second variation with smearing, −0.01 from removing the smearing and +0.01 from the dipolar fields between the atoms (without a sample's shape). Half the change in each element's spin–orbit energy is Nb +0.00, Fe +0.29, Rh −0.03, Ir +0.43. That splits what two elements cause together equally between them, and would add up to the first part if second order were exact.", "Orbital moments are means over a site's atoms, projected on orthogonalised (Löwdin) atomic orbitals, in second variation, and positive where parallel to the atom's spin.", "The dipolar part is summed over the spin density of the run without spin–orbit coupling. It leaves out each atom's field on itself, taking an atom to be all the points that lie nearest to it. With touching spheres as the atoms, it would be +0.02 meV per magnetic atom, in place of +0.01.", "In its projected form, r²SCAN sees the spin density only along the direction that is being tested, so a tilt of the spins away from that direction has no exchange field. Symmetry lets the spins cant when they lie along some of these directions. The projected form leaves out the energy of that canting, which can exceed the whole anisotropy, and reverse its sign.", "The finest k-mesh has 1,944 points. The directions' energies are summed on it by tetrahedra, which have no smearing but converge more slowly with the k-mesh. The density, the spin and orbital moments and the elements' shares have a Gaussian smearing of 0.1 eV. The PAW data and the cutoff, of 627 eV, are the defaults of the DFT code."]}, "run_times": {"this_property": ["r²SCAN single point (16 atoms, 243 k-points, spin-polarised): 77 s on 8 vCPUs (Intel Xeon).", "NumPy and SciPy, dipolar sum over the spin density: 12 s on 8 vCPUs (Intel Xeon).", "r²SCAN single point with force-theorem magnetic anisotropy, continued from the converged state (16 atoms, 243 k-points, 1,944-point k-mesh for the non-self-consistent bands, spin-polarised): 16 min on 8 vCPUs (Intel Xeon).", "Together these used 2.3 vCPU-hours."]}}